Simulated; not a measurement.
{"formula": "Ba2CaSnSe4", "space_group": "P2/m", "property": "pair of antisites", "of": {"defect": "Ba and Sn on each other's sites", "charge": 0}, "method": {"name": "r²SCAN+rVV10 supercell, relaxed in a fixed cell", "program": "dft", "known_error": "It wasn't checked against measurement; in our tests larger cells changed it by up to 0.52 eV, and may change it by more where the two atoms aren't neighbours or leave their sites."}, "notes": ["Two nearby atoms of unlike elements, from among Ba, Ca and Sn, were exchanged in a supercell of 64 atoms that repeats every 12.6 Å, and all atoms were relaxed in the fixed cell.", "Only the neutral defect was calculated, though in a crystal with a gap a charged one may cost less.", "An element's sites are numbered in the order in which the structure lists them.", "The values leave out spin–orbit coupling.", "The remaining notes are on the crystal's structure and ground state.", "The gap in r²SCAN+rVV10 is typically 20 to 30% too narrow, by our tests."], "structure": {"cell": {"a": 7.681, "b": 4.445, "c": 7.739, "beta": 109.38}, "sites": [["Ba", "1a", 0, 0, 0], ["Ba", "1f", 0, 0.5, 0.5], ["Ca", "1e", 0.5, 0.5, 0], ["Sn", "1g", 0.5, 0, 0.5], ["Se", "2m", 0.2748, 0, 0.7617], ["Se", "2n", 0.2724, 0.5, 0.2532]], "relaxed_in": "r²SCAN+rVV10", "starting_structure": "a calculated one from the Alexandria database"}, "values": {"energy_to_exchange_two_nearby_atoms_eV": -0.33}, "ground_state": {"method": "r²SCAN+rVV10", "program": "dft", "energy_above_hull_meV_per_atom": 75, "magnetic_order": "none"}, "notes_on_the_results": {"notes": ["The cheapest pair is Ba1–Sn (4.46 Å), whose exchange takes −0.33 eV. Since that is below zero, the crystal is lower with some atoms exchanged than in this order.", "The mean distance to the atoms that were nearest to each site goes from 3.23 to 3.15 Å with Sn on Ba1's site (6 Se, which end at 2.75 to 3.63 Å) and from 3.07 to 3.18 Å with Ba on Sn's site (6 Se). Those atoms are each site's nearest before the swap, and needn't be so afterwards. The distances that shorten by 0.4 Å or more, to under 3.6 Å, are 2 Se–Sn from 3.23 to 2.76 Å.", "The crystal's gap in r²SCAN+rVV10 is 1.71 eV, and the swap leaves no level deep in it, and no free electrons or holes.", "The swap is set against the supercell relaxed without it, which lies 0.05 eV under the undistorted crystal. A learned potential (PET-OMat) gave DFT its first guesses. It also pushed the atoms around this pair to look for other minima, and the lowest that it reached in that way led DFT to the form that counts. Also relaxed: Ba1–Sn (4.46 Å) from its first guess, 0.02 eV higher; Ca–Sn (4.46 Å), 0.38 eV higher; Ba1–Ca (4.44 Å), 0.52 eV higher; Ba2–Sn (4.44 Å), 0.68 eV higher; Ba2–Ca (4.46 Å), 0.81 eV higher."]}, "run_times": {"this_property": ["The learned potential PET-OMat, relaxations of a supercell with an antisite pair (64 atoms, 5 defect positions): 45 s on 16 vCPUs (AMD EPYC).", "r²SCAN+rVV10 relaxation in a fixed cell, 7 runs (64 atoms, 9 k-points): from 69 s (7 steps) to 2.6 min (8 steps) on 16 vCPUs, summing to 11 min.", "r²SCAN+rVV10 single point, 15 runs (64 atoms): from 32 s (12 k-points) to 3.0 min (9 k-points, spin-polarised) on 16 vCPUs, summing to 23 min.", "r²SCAN+rVV10 single point, 2 runs (8 atoms): 14 s (96 k-points) and 15 s (72 k-points) on 4 vCPUs (Intel Xeon).", "Together these used 9.4 vCPU-hours.", "Its runs, timed or not, include those on the perfect crystal."]}}